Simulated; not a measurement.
{"formula": "LiCrSnS4", "space_group": "Imma", "property": "effective masses", "method": {"name": "r²SCAN without spin–orbit coupling or phonons, as the bare bands' conductivity masses, averaged over each edge's carriers at 300 K", "program": "The DFT code and BoltzTraP2 26.3.1", "known_error": "We have no test on magnets, whose masses depend strongly on the functional."}, "notes": ["A carrier's mass is the harmonic mean over directions.", "The distance to the next band is the least at one k-point, among the states within 0.1 eV of the edge.", "The moments are held in their order, which a real crystal may have lost at 300 K. Another order, even of nearly the same energy, can halve or double a heavy mass.", "The remaining notes are on the crystal's structure and ground state.", "r²SCAN can choose the wrong magnetic order, or give one to a crystal that really has none."], "caution": "The crystal's structure or ground state is in some doubt; see the notes after the results.", "values": {"electron_mass_mₑ": 0.49, "electron_masses_by_direction_mₑ": {"along c": 0.41, "along a": 0.5, "along b": 0.62}, "electron_density_of_states_mass_mₑ": 0.49, "effective_density_of_conduction_states_at_300_K_per_cm3": 8.6e+18, "distance_to_the_next_conduction_band_of_its_spin_eV": 0.14, "hole_mass_mₑ": 2.7, "hole_masses_by_direction_mₑ": {"along a": 1.1, "along c": 7.6, "along b": 19}, "hole_density_of_states_mass_mₑ": 4.2, "effective_density_of_valence_states_at_300_K_per_cm3": 2.2e+20, "distance_to_the_next_valence_band_of_its_spin_eV": 0.0}, "structure": {"cell": {"a": 7.212, "b": 7.449, "c": 10.303}, "sites": [["Li", "4e", 0, 0.25, 0.6358], ["Cr", "4c", 0.25, 0.25, 0.25], ["Sn", "4a", 0, 0, 0], ["S", "8h", 0, 0.0297, 0.2458], ["S", "8i", 0.2453, 0.25, 0.0141]], "relaxed_in": "r²SCAN", "starting_structure": "a calculated one, made by putting other elements into a structure from the Materials Project or the Crystallography Open Database and relaxing it with the learned potential PET-OMat"}, "ground_state": {"method": "r²SCAN", "program": "dft", "energy_above_hull_meV_per_atom": 0, "magnetic_order": "antiferromagnetic"}, "notes_on_the_results": {"notes": ["The magnetic cell is twice as large as the crystal's primitive cell. That folds the bands, so the next band can be the same one, brought from another wavevector.", "The remaining notes are on the crystal's structure and ground state.", "Without a U, the gap in r²SCAN of a compound with moments on an open d shell can be several times too narrow."]}, "run_times": {"this_property": ["r²SCAN single point with band energies, 7 runs (28 atoms, 72 k-points, spin-polarised): from 24 s (bands at 26 k-points) to 1.9 min (bands at 148 k-points) on 16 vCPUs, summing to 7.6 min.", "BoltzTraP2, band interpolation and Boltzmann transport (28 atoms, 20 bands, 478 irreducible k-points): 15 s on 4 vCPUs (AMD EPYC).", "Together these used 2.0 vCPU-hours."]}}